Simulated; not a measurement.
{"formula": "Li2EuGeSe4", "space_group": "I-42m", "property": "orbital make-up of the electronic states", "method": {"name": "r²SCAN, with Löwdin's projections of the states", "program": "our DFT code", "known_error": "In our tests on 61 crystals, our DFT code and VASP agreed within 0.05 eV on a centre and 1 point on a share nine times in ten, but another choice of orbitals often changes a share by 10 to 60% of itself, and typically moves a centre by 0.1 eV, or by 0.3 for an early metal's d and 0.7 for a metal's p."}, "notes": ["Our DFT code projects the states on free atoms' orbitals, made orthogonal by Löwdin's method, and our own script averages over energy, so counts and shares are approximate.", "A shell's centre is the mean energy of the middle 80% of its filled states, over all its element's atoms, and its marks are the means around their 10% and 90% points. Its count includes its share of the bonds, so a formally empty shell has one too.", "Energies are from the valence-band top, and states are counted down to −12 eV, or −17 for Eu 5d, Ge 4s, Ge 4p and Se 4p. A shell may have gaps between its marks, so its centre is a mean and needn't be a level. Weight in a distant band can pull a mark far out, and the centre too.", "The shares of the highest filled and the lowest empty state are means over any states that are degenerate with them. Those within 0.3 eV can differ, since a flatter band nearby can outweigh that state.", "The rest of the states lies in shells that aren't named, such as most elements' outer s, or in no orbital, as between the atoms. Most metals' empty p shells aren't projected on, so their neighbours' counts and shares take in part of that weight.", "The d shell of Eu is wide enough to take in part of the neighbours' states, so its weight in the filled states can be too high.", "These states are calculated without spin–orbit coupling, which would split Eu 4f and Se 4p.", "The remaining notes are on the crystal's structure and ground state.", "r²SCAN can make the volume of a compound of divalent Eu 5% too small.", "r²SCAN puts europium's filled 4f states too high, so the real gap may be much wider than r²SCAN's.", "r²SCAN can choose the wrong magnetic order, or give one to a crystal that really has none."], "structure": {"cell": {"a": 6.899, "c": 7.979}, "sites": [["Li", "4d", 0, 0.5, 0.25], ["Eu", "2a", 0, 0, 0], ["Ge", "2b", 0, 0, 0.5], ["Se", "8i", 0.199, 0.199, 0.3319]], "relaxed_in": "r²SCAN", "starting_structure": "a calculated one, made by putting other elements into a structure from the Materials Project or the Crystallography Open Database and relaxing it with the learned potential PET-OMat"}, "values": {"filled_shells": {"Eu 5d": {"electrons_per_atom": 1.3, "centre_eV": null, "lower_mark_eV": null, "upper_mark_eV": -2.4}, "Eu 4f": {"electrons_per_atom": 7.0, "centre_eV": -0.07, "lower_mark_eV": -0.1, "upper_mark_eV": 0.0}, "Ge 4s": {"electrons_per_atom": 1.3, "centre_eV": -10.74, "lower_mark_eV": -15.1, "upper_mark_eV": -8.1}, "Ge 4p": {"electrons_per_atom": 2.2, "centre_eV": null, "lower_mark_eV": null, "upper_mark_eV": -3.8}, "Se 4p": {"electrons_per_atom": 4.7, "centre_eV": -3.51, "lower_mark_eV": -5.8, "upper_mark_eV": -2.2}}, "shares_within_0.3_eV_of_the_valence_band_top_percent": {"Eu 4f": 98, "Se 4p": 1}, "shares_within_0.3_eV_of_the_conduction_band_bottom_percent": {"Se 4p": 35, "Ge 4s": 28, "Eu 5d": 17, "Eu 4f": 14, "the rest": 6}, "shares_of_the_highest_filled_state_percent": {"Eu 4f": 96, "Se 4p": 2, "Eu 5d": 1}, "shares_of_the_lowest_empty_state_percent": {"Eu 4f": 32, "Se 4p": 25, "Ge 4s": 23, "Eu 5d": 16, "the rest": 4}}, "ground_state": {"method": "r²SCAN", "program": "our DFT code", "energy_above_hull_meV_per_atom": 0, "magnetic_order": "antiferromagnetic"}, "notes_on_the_results": {"notes": ["Part of Eu 5d lies far down, among the s bands, which pull its lower mark down to −14.0 eV, and can pull its centre too, which comes out at −5.20 eV, so neither is given as a value.", "Part of Ge 4p lies far down, among the s bands, which pull its lower mark down to −13.9 eV, and can pull its centre too, which comes out at −6.89 eV, so neither is given as a value."]}, "run_times": {"this_property": ["Our DFT code, r²SCAN single point with density of states (16 atoms, 100 k-points, 448-point k-mesh for the density of states, spin-polarised): 52 s on 16 vCPUs (AMD EPYC)."]}}